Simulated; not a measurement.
{"formula": "CuAl", "space_group": "Pm-3m", "property": "optical response and colour of a metal", "method": {"name": "r²SCAN", "program": "dft", "known_error": "In our tests on 21 metals, its reflectance near 633 nm missed the measured one by 4 percentage points in the median, but by 19 to 28 in copper, TiN and AuAl₂, and in an earlier test by 38 in VN."}, "notes": ["The spectrum is that of independent particles, without local fields or spin–orbit coupling. The free electrons' damping isn't calculated, but taken as 0.1 eV. The transitions between bands are smeared by 0.1 eV, and their lifetimes, which would smooth peaks and dips, are left out.", "A reflectance is a flat surface's at normal incidence, and the colour is that of its mirror reflection in daylight. They and ε are means over polarisations. The film is free-standing and has that mean ε, and the sunlight is AM1.5G. The sphere is far smaller than the wavelength, and a value for a range is a mean over photon energy.", "r²SCAN puts the filled d bands of Cu too high, so any transitions from them begin too low, in a true metal by some tenths of an eV.", "The lowest plasmon is taken as the first energy at which ε₁ rises through zero with an ε₂ under 2, or under 5 if that zero is sharp. The strongest peak of energy loss can lie far higher. Over 8 eV ε₁ often grazes zero, so the plasmon can be many eV wide, and another zero could have counted. Its energy hasn't been tested against measurement."], "caution": "The crystal's structure or ground state is in some doubt; see the notes after the results.", "structure": {"cell": {"a": 2.956}, "sites": [["Cu", "1a", 0, 0, 0], ["Al", "1b", 0.5, 0.5, 0.5]], "relaxed_in": "r²SCAN", "starting_structure": "a calculated one from the Materials Project"}, "values": {"unscreened_plasma_energy_of_free_electrons_eV": 7.34, "lowest_plasmon_eV": 16.52, "interband_onset_eV": null, "reflectance_percent": {"450 nm": 78, "550 nm": 78, "633 nm": 75, "650 nm": 75}, "permittivity_at_633_nm": {"ε1": -24, "ε2": 39}, "interband_ε2": {"0.5 eV": 32, "0.75 eV": 46, "1 eV": 61, "1.25 eV": 51, "1.5 eV": 51, "2 eV": 37, "3 eV": 10, "5 eV": 5.0}, "plasmonic_quality_−ε1/ε2_at_633_nm": 0.63, "colour_CIELAB": {"L*": 91, "a*": -1, "b*": -1, "C*": 2}, "sunlight_absorbed_by_an_opaque_piece_percent": 24, "daylight_through_a_10_nm_film_percent": 10, "absorption_of_a_small_sphere_in_water_um2_per_um3": {"400 to 700 nm": 7.3, "700 to 1350 nm": 2.5}, "mean_interband_ε2_from_800_to_2500_nm": 49}, "ground_state": {"method": "r²SCAN", "program": "dft", "energy_above_hull_meV_per_atom": 69, "magnetic_order": "none"}, "notes_on_the_results": {"notes": ["With the transitions between bands, the lowest plasmon lies at 16.52 eV, where the mean ε₁ rises through zero and ε₂, with the free electrons' part, is 0.53.", "Up to 8 eV, the mean ε₂ of the transitions between bands has local peaks of 64 at 1.0 eV and 5.9 at 5.8 eV. It is already over 1 at 0.3 eV, the lowest energy that is looked at, so no onset is given. A clear window, in which it stays under 1 just above the plasmon, is looked for only where the plasmon lies under 5 eV.", "The absorption of a small sphere of it in water has no strong, clear peak between 0.5 and 5 eV, but rises to 103 μm² per μm³ by 5 eV. The sphere's plasmon needs ε₁ near −3.5 and a small ε₂.", "The remaining notes are on the crystal's structure and ground state.", "The crystal lies 69 meV per atom above another structure of this formula, a measured one (COD 9017528) in space group C2/m."]}, "run_times": {"this_property": ["r²SCAN single point with independent-particle optics (2 atoms, 2,916 k-points, 10 empty bands): 14 s on 4 vCPUs (AMD EPYC)."]}}